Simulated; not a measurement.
{"formula": "TlMnP3O9", "space_group": "Pnma", "property": "altermagnetism and spin splitting", "method": {"name": "r²SCAN+U (U = 1.7 eV on Mn)", "program": "dft", "known_error": "Its classing of a given order agreed with a second analysis for all 137 antiferromagnets in our tests, and r²SCAN overstated the largest splitting by 40% in the one metal that we set against photoemission (Yang et al., arXiv:2405.12575)."}, "notes": ["These values belong to the calculated collinear order, which may well not be the real one, and another order would have others.", "In the calculated order, spins are opposed in all of the Mn–Mn pairs at 4.80 Å and in none at 6.47 Å. The real crystal's pattern can be another.", "The splittings leave out spin–orbit coupling, and are between each band and the same band of the other spin at its k-point. A mean splitting is over a mesh of 251 k-points that is skewed to keep off the planes where symmetry allows no splitting. Bands are paired in order of energy, which understates a splitting where they cross.", "The remaining notes are on the crystal's structure and ground state.", "In our tests on oxides of divalent Mn or Ni, the gap in r²SCAN with a U was mostly too narrow, by up to 1.8 eV.", "With spin–orbit coupling a gap in r²SCAN+U is usually too narrow, so it needn't be nearer the real one than the gap without.", "r²SCAN+U can choose the wrong magnetic order, or give one to a crystal that really has none."], "caution": "Some of these results are doubtful; see the notes after them.", "values": {"is_altermagnet": true, "largest_spin_moment_within_a_sphere_μB": 4.26, "wave_type": "d", "mean_splitting_in_the_top_1_eV_of_filled_states_eV": 0.001, "mean_splitting_in_the_bottom_1_eV_of_empty_states_eV": 0.005, "largest_splitting_in_those_filled_states_eV": 0.004, "is_clearly_below_other_sorts_of_order": false, "best_other_order_less_best_altermagnet_meV_per_magnetic_atom": 0.0}, "structure": {"cell": {"a": 9.478, "b": 7.361, "c": 12.226}, "sites": [["Tl", "4c", 0.0896, 0.25, 0.0777], ["Mn", "4c", 0.4861, 0.25, 0.7176], ["P", "4c", 0.205, 0.25, 0.5447], ["P", "8d", 0.2466, 0.0472, 0.3493], ["O", "4c", 0.1031, 0.25, 0.6353], ["O", "4c", 0.2896, 0.25, 0.3117], ["O", "4c", 0.3607, 0.25, 0.5657], ["O", "8d", 0.118, 0.051, 0.8698], ["O", "8d", 0.143, 0.5265, 0.2703], ["O", "8d", 0.169, 0.0819, 0.4643]], "relaxed_in": "r²SCAN+U (U = 1.7 eV on Mn)", "starting_structure": "a calculated one from the Materials Project"}, "ground_state": {"method": "r²SCAN+U", "program": "dft", "energy_above_hull_meV_per_atom": 0, "magnetic_order": "antiferromagnetic", "kind_of_order_is_decided_in_this_method": false}, "notes_on_the_results": {"notes": ["It is an altermagnet, of d-wave type. No translation or inversion takes one spin's atoms to the other's, but a twofold screw rotation does. So the two spins' bands are split, with a sign that changes across two surfaces through Γ. Of the orders that were searched, the best that isn't an altermagnet lies within 0.5 meV per Mn of it, which is too close to rank. That compares the best order of each sort on the structure and k-points of the search's rougher runs, and so leaves out what each gains by relaxing. An order that alternates from cell to cell is no altermagnet. For each of the 7 distinct ways to double the cell, the one that is most like this order was also run, with no atom moved from this order's own relaxed structure. The lowest of those, which alternates across the (001) planes, lies within 0.5 meV per Mn of it, which is too close to rank. The energy that is given for the best other order counts the lowest of the doubled cells too.", "The remaining notes are on the crystal's structure and ground state.", "The magnetic order is undecided, since the lowest states are too close to rank with confidence.", "The ground state's band edges weren't searched for again with spin–orbit coupling, so its gap with that may be too wide."]}, "run_times": {"this_property": ["r²SCAN+U single point with band energies (56 atoms, 54 k-points, bands at 125 k-points, spin-polarised): 6.6 min on 16 vCPUs (Intel Xeon).", "r²SCAN+U single point, 8 runs (spin-polarised): from 40 s (56 atoms, 32 k-points) to 82 s (112 atoms, 16 k-points) on 16 vCPUs (AMD EPYC), summing to 8.1 min.", "Together these used 3.9 vCPU-hours."]}}